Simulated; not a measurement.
{"material": "monolayer GeSe on NiTe₂", "family": "contacts to monolayer semiconductors", "design": {"channel": "GeSe", "contact": "NiTe2", "face": null}, "system": "monolayer GeSe on NiTe₂", "channel": "GeSe", "contact": "NiTe₂", "contact_structure": "1T", "contact_face": "(0001)", "method": "One unstrained sheet on a slab of the contact, relaxed in r²SCAN+rVV10 by our DFT code, with 0.1 eV of Gaussian smearing, from a structure that the learned potential PET-MAD had chosen and relaxed. The free sheet's HSE06 band edges, with spin–orbit shifts from r²SCAN in VASP, are placed by the electrostatic potential at the sheet's innermost atoms. The values are the cells' weighted mean.", "check_against_measurements": {"summary": "Against published spectra of 18 monolayers on clean conductors (such as those of Bruix et al.), hole barriers were 0.20 eV off (root mean square, and 0.64 at worst), and the change from one channel to another 0.13 eV off, while three monolayer transistors' electron barriers (Xing et al. and Liu et al.) were 0.16 to 0.63 eV under the calculated ones. The change from one contact to another is much less sure: in those spectra it was 0.23 eV off, no better than predicting no change (0.20), and in devices, mostly of thicker flakes that were calculated as one sheet, it was 0.34 eV off against 0.42, a gain that rests on one laboratory's series, with only 5 of 14 large calculated changes measured at half their size or more. One more measured contact gave no result, as its relaxation didn't settle. A later comparison, with one spectrum each of MoSSe, WSSe, PtTe₂, phosphorene, arsenene and PbI₂ (such as that of Sakano et al.), was worse: their hole barriers were 0.38 eV off (0.73 for phosphorene), and a change of channel 0.41 eV, against 0.73 for predicting none. Beyond those, only the dichalcogenides of Mo and W, PtSe₂, InSe and GaSe were compared. The other properties, the metallic compounds and most of the other contacts weren't.", "properties": {"electron barrier": {"bar": "missed, with an error of 0.23 eV in a change of contact in spectra, against 0.20 for predicting no change, though it met the bar in devices and, over all the spectra, for a change of channel", "least_change_taken_as_resolved": "0.45 eV"}, "hole barrier": {"bar": "missed, with an error of 0.23 eV in a change of contact in spectra, against 0.20 for predicting no change, though it met the bar in devices and, over all the spectra, for a change of channel", "least_change_taken_as_resolved": "0.45 eV"}}, "failed": {"a barrier's change between two contacts, against spectra": "an error in a change of 0.23 eV, against a bar of 0.40 and 0.20 for predicting no change, though it beat that against devices"}}, "limits": "This is an ideal, clean and static contact to an undoped sheet, unlike a metal that is evaporated straight onto one. The free sheet's edges are moved rigidly, which leaves out the contact's screening of the gap and the mixing of their states. Barriers read from transistors can be far lower. Only pure Fe, Co and Ni have spin, and no charge density wave is looked for, though a contact's free top layer can relax into one. The sheet can shift one thin slab's work function by up to about 0.3 eV.", "definitions": "The electron barrier is the sheet's conduction edge less the Fermi level, and the hole barrier the Fermi level less its valence edge. The spacing is between the two facing planes of atoms. The work of separation parts the two without letting either relax.", "free_sheet": {"structure": "puckered", "lattice_A": [3.768, 4.628], "ionisation_energy_eV": 5.114, "electron_affinity_eV": 3.244}, "values": {"electron_barrier_eV": 1.21, "hole_barrier_eV": 0.66, "work_function_of_slab_underside_eV": 4.636, "vacuum_level_change_on_adding_sheet_eV": -0.081, "rigid_work_of_separation_J_per_m2": 0.387, "spacing_between_outer_planes_A": 3.283}, "cells": [{"contact_thickness": "2 layers", "contact_strains": [0.0246, -0.0279], "area_A2": 191.83, "weight": 1, "values": {"electron_barrier_eV": 1.21, "hole_barrier_eV": 0.66, "work_function_of_slab_underside_eV": 4.636, "vacuum_level_change_on_adding_sheet_eV": -0.081, "rigid_work_of_separation_J_per_m2": 0.387, "spacing_between_outer_planes_A": 3.283}, "largest_force_eV_per_A": 0.006, "structure_from_learned_potential": {"cell_A": [[3.768, 9.256, 0.0], [-18.842, 4.628, 0.0], [0.0, 0.0, 28.099]], "symbols": ["Ge", "Ge", "Se", "Se", "Ge", "Ge", "Se", "Se", "Ge", "Ge", "Se", "Se", "Ge", "Ge", "Se", "Se", "Ge", "Ge", "Se", "Se", "Ge", "Ge", "Se", "Se", "Ge", "Ge", "Se", "Se", "Ge", "Ge", "Se", "Se", "Ge", "Ge", "Se", "Se", "Ge", "Ge", "Se", "Se", "Ge", "Ge", "Se", "Se", "Te", "Te", "Te", "Te", "Te", "Te", "Te", "Te", "Te", "Te", "Te", "Te", "Te", "Te", "Te", "Ni", "Ni", "Ni", "Ni", "Ni", "Ni", "Ni", "Ni", "Ni", "Ni", "Ni", "Ni", "Ni", "Ni", "Ni", "Te", "Te", "Te", "Te", "Te", "Te", "Te", "Te", "Te", "Te", "Te", "Te", "Te", "Te", "Te", "Te", "Te", "Te", "Te", "Te", "Te", "Te", "Te", "Te", "Te", "Te", "Te", "Te", "Te", "Te", "Ni", "Ni", "Ni", "Ni", "Ni", "Ni", "Ni", "Ni", "Ni", "Ni", "Ni", "Ni", "Ni", "Ni", "Ni", "Te", "Te", "Te", "Te", "Te", "Te", "Te", "Te", "Te", "Te", "Te", "Te", "Te", "Te", "Te"], "positions_A": [[-12.528, 12.719, 18.328], [-10.589, 15.02, 20.935], [-12.488, 13.31, 20.8], [-10.627, 15.559, 18.446], [-12.484, 17.339, 18.368], [-10.582, 19.603, 21.004], [-12.464, 17.874, 20.882], [-10.635, 20.205, 18.531], [-8.704, 12.71, 18.289], [-6.83, 14.996, 20.904], [-8.712, 13.275, 20.77], [-6.843, 15.544, 18.414], [-8.724, 17.271, 18.226], [-6.838, 19.632, 20.881], [-8.705, 17.898, 20.71], [-6.864, 20.263, 18.416], [-4.924, 12.635, 18.267], [-3.098, 15.0, 20.932], [-4.957, 13.256, 20.73], [-3.048, 15.536, 18.444], [-4.935, 17.259, 18.209], [-3.073, 19.616, 20.896], [-4.96, 17.91, 20.666], [-3.065, 20.186, 18.424], [-1.179, 12.681, 18.389], [0.685, 14.998, 21.038], [-1.203, 13.272, 20.849], [0.722, 15.479, 18.542], [-1.147, 17.246, 18.297], [0.703, 19.59, 20.974], [-1.189, 17.881, 20.753], [0.738, 20.162, 18.503], [2.531, 7.998, 18.36], [4.466, 10.404, 20.959], [2.588, 8.661, 20.806], [4.46, 11.001, 18.482], [2.583, 12.752, 18.454], [4.487, 14.966, 21.099], [2.581, 13.263, 20.958], [4.465, 15.462, 18.607], [2.598, 17.211, 18.345], [4.464, 19.619, 20.993], [2.594, 17.874, 20.797], [4.498, 20.239, 18.526], [-15.224, 3.809, 15.109], [-16.477, 7.511, 15.123], [-11.482, 2.913, 15.08], [-12.703, 6.601, 15.088], [-13.969, 10.294, 15.082], [-7.731, 1.993, 15.075], [-8.945, 5.681, 15.09], [-10.208, 9.355, 15.109], [-3.962, 1.036, 15.097], [-5.192, 4.749, 15.116], [-6.442, 8.442, 15.112], [-0.157, 0.086, 15.133], [-1.421, 3.802, 15.146], [-2.676, 7.528, 15.105], [1.094, 6.618, 15.095], [-13.108, 4.418, 13.768], [-14.363, 8.107, 13.79], [-9.346, 3.506, 13.757], [-10.59, 7.195, 13.771], [-11.847, 10.892, 13.784], [-5.58, 2.572, 13.784], [-6.826, 6.27, 13.778], [-8.087, 9.966, 13.795], [-1.811, 1.623, 13.821], [-3.059, 5.333, 13.809], [-4.321, 9.043, 13.782], [-16.881, 5.325, 13.812], [0.71, 4.406, 13.828], [-0.556, 8.115, 13.769], [-15.62, 11.818, 13.778], [-14.767, 5.93, 12.479], [-16.017, 9.631, 12.493], [-10.988, 5.025, 12.453], [-12.245, 8.719, 12.483], [-13.499, 12.419, 12.479], [-7.212, 4.099, 12.469], [-8.469, 7.798, 12.479], [-9.731, 11.491, 12.477], [-3.441, 3.157, 12.5], [-4.695, 6.854, 12.487], [-5.968, 10.568, 12.478], [0.314, 2.223, 12.518], [-0.934, 5.916, 12.491], [-2.196, 9.645, 12.478], [1.576, 8.715, 12.486], [-15.073, 3.702, 9.633], [-16.329, 7.405, 9.633], [-11.305, 2.777, 9.633], [-12.561, 6.479, 9.633], [-13.817, 10.181, 9.633], [-7.537, 1.851, 9.633], [-8.793, 5.553, 9.633], [-10.049, 9.256, 9.633], [-3.768, 0.926, 9.633], [-5.024, 4.628, 9.633], [-6.28, 8.33, 9.633], [0.0, 0.0, 9.633], [-1.256, 3.702, 9.633], [-2.512, 7.405, 9.633], [1.256, 6.479, 9.633], [-12.98, 4.319, 8.338], [-14.236, 8.022, 8.338], [-9.211, 3.394, 8.338], [-10.468, 7.096, 8.338], [-11.724, 10.798, 8.338], [-5.443, 2.468, 8.338], [-6.699, 6.17, 8.338], [-7.955, 9.873, 8.338], [-1.675, 1.543, 8.338], [-2.931, 5.245, 8.338], [-4.187, 8.947, 8.338], [-16.748, 5.245, 8.338], [0.837, 4.319, 8.338], [-0.419, 8.022, 8.338], [-15.492, 11.724, 8.338], [-14.654, 5.862, 7.0], [-15.911, 9.564, 7.0], [-10.886, 4.936, 7.0], [-12.142, 8.639, 7.0], [-13.398, 12.341, 7.0], [-7.118, 4.011, 7.0], [-8.374, 7.713, 7.0], [-9.63, 11.415, 7.0], [-3.35, 3.085, 7.0], [-4.606, 6.788, 7.0], [-5.862, 10.49, 7.0], [0.419, 2.16, 7.0], [-0.837, 5.862, 7.0], [-2.094, 9.564, 7.0], [1.675, 8.639, 7.0]]}, "structure_after_dft": {"cell_A": [[3.768, 9.256, 0.0], [-18.842, 4.628, 0.0], [0.0, 0.0, 28.099]], "symbols": ["Ge", "Ge", "Se", "Se", "Ge", "Ge", "Se", "Se", "Ge", "Ge", "Se", "Se", "Ge", "Ge", "Se", "Se", "Ge", "Ge", "Se", "Se", "Ge", "Ge", "Se", "Se", "Ge", "Ge", "Se", "Se", "Ge", "Ge", "Se", "Se", "Ge", "Ge", "Se", "Se", "Ge", "Ge", "Se", "Se", "Ge", "Ge", "Se", "Se", "Te", "Te", "Te", "Te", "Te", "Te", "Te", "Te", "Te", "Te", "Te", "Te", "Te", "Te", "Te", "Ni", "Ni", "Ni", "Ni", "Ni", "Ni", "Ni", "Ni", "Ni", "Ni", "Ni", "Ni", "Ni", "Ni", "Ni", "Te", "Te", "Te", "Te", "Te", "Te", "Te", "Te", "Te", "Te", "Te", "Te", "Te", "Te", "Te", "Te", "Te", "Te", "Te", "Te", "Te", "Te", "Te", "Te", "Te", "Te", "Te", "Te", "Te", "Te", "Ni", "Ni", "Ni", "Ni", "Ni", "Ni", "Ni", "Ni", "Ni", "Ni", "Ni", "Ni", "Ni", "Ni", "Ni", "Te", "Te", "Te", "Te", "Te", "Te", "Te", "Te", "Te", "Te", "Te", "Te", "Te", "Te", "Te"], "positions_A": [[-12.564, 12.717, 18.382], [-10.589, 15.027, 20.953], [-12.485, 13.312, 20.859], [-10.644, 15.568, 18.47], [-12.497, 17.341, 18.393], [-10.586, 19.587, 21.071], [-12.484, 17.88, 20.916], [-10.635, 20.187, 18.608], [-8.742, 12.736, 18.264], [-6.829, 15.005, 20.872], [-8.71, 13.291, 20.769], [-6.881, 15.572, 18.391], [-8.764, 17.302, 18.247], [-6.835, 19.638, 20.894], [-8.702, 17.902, 20.758], [-6.886, 20.271, 18.433], [-4.928, 12.66, 18.163], [-3.1, 15.01, 20.827], [-4.959, 13.279, 20.651], [-3.08, 15.575, 18.346], [-4.979, 17.298, 18.17], [-3.08, 19.651, 20.811], [-4.961, 17.93, 20.646], [-3.094, 20.224, 18.339], [-1.152, 12.646, 18.254], [0.66, 15.01, 20.932], [-1.216, 13.285, 20.715], [0.714, 15.519, 18.445], [-1.158, 17.278, 18.195], [0.678, 19.617, 20.878], [-1.213, 17.909, 20.663], [0.723, 20.172, 18.406], [2.544, 7.997, 18.369], [4.458, 10.401, 20.99], [2.574, 8.665, 20.82], [4.479, 10.97, 18.518], [2.601, 12.709, 18.416], [4.464, 14.971, 21.085], [2.552, 13.273, 20.906], [4.465, 15.494, 18.605], [2.607, 17.237, 18.276], [4.442, 19.621, 20.958], [2.56, 17.894, 20.734], [4.517, 20.2, 18.492], [-15.491, 4.066, 15.114], [-16.759, 7.775, 15.132], [-11.746, 3.163, 15.064], [-12.972, 6.848, 15.087], [-14.258, 10.564, 15.094], [-8.002, 2.242, 15.051], [-9.207, 5.931, 15.059], [-10.479, 9.607, 15.081], [-4.232, 1.303, 15.088], [-5.466, 5.021, 15.078], [-6.708, 8.691, 15.077], [-0.443, 0.362, 15.122], [-1.708, 4.084, 15.126], [-2.953, 7.799, 15.074], [0.805, 6.878, 15.092], [-13.387, 4.675, 13.753], [-14.643, 8.374, 13.788], [-9.62, 3.759, 13.726], [-10.869, 7.447, 13.745], [-12.13, 11.152, 13.78], [-5.856, 2.833, 13.757], [-7.102, 6.533, 13.73], [-8.365, 10.22, 13.762], [-2.091, 1.897, 13.797], [-3.342, 5.607, 13.764], [-4.599, 9.305, 13.74], [-17.161, 5.588, 13.804], [0.426, 4.676, 13.802], [-0.832, 8.387, 13.747], [-15.905, 12.085, 13.773], [-15.052, 6.198, 12.494], [-16.303, 9.907, 12.492], [-11.277, 5.286, 12.438], [-12.536, 8.987, 12.488], [-13.786, 12.685, 12.487], [-7.499, 4.367, 12.446], [-8.761, 8.062, 12.456], [-10.023, 11.757, 12.473], [-3.729, 3.434, 12.492], [-4.984, 7.134, 12.447], [-6.257, 10.833, 12.456], [0.034, 2.497, 12.525], [-1.22, 6.199, 12.472], [-2.479, 9.919, 12.458], [1.293, 8.991, 12.48], [-15.073, 3.702, 9.674], [-16.329, 7.405, 9.674], [-11.305, 2.777, 9.674], [-12.561, 6.479, 9.674], [-13.817, 10.181, 9.674], [-7.537, 1.851, 9.674], [-8.793, 5.553, 9.674], [-10.049, 9.256, 9.674], [-3.768, 0.926, 9.674], [-5.024, 4.628, 9.674], [-6.28, 8.33, 9.674], [0.0, 0.0, 9.674], [-1.256, 3.702, 9.674], [-2.512, 7.405, 9.674], [1.256, 6.479, 9.674], [-12.98, 4.319, 8.382], [-14.236, 8.022, 8.382], [-9.211, 3.394, 8.382], [-10.468, 7.096, 8.382], [-11.724, 10.798, 8.382], [-5.443, 2.468, 8.382], [-6.699, 6.17, 8.382], [-7.955, 9.873, 8.382], [-1.675, 1.543, 8.382], [-2.931, 5.245, 8.382], [-4.187, 8.947, 8.382], [-16.748, 5.245, 8.382], [0.837, 4.319, 8.382], [-0.419, 8.022, 8.382], [-15.492, 11.724, 8.382], [-14.654, 5.862, 7.055], [-15.911, 9.564, 7.055], [-10.886, 4.936, 7.055], [-12.142, 8.639, 7.055], [-13.398, 12.341, 7.055], [-7.118, 4.011, 7.055], [-8.374, 7.713, 7.055], [-9.63, 11.415, 7.055], [-3.35, 3.085, 7.055], [-4.606, 6.788, 7.055], [-5.862, 10.49, 7.055], [0.419, 2.16, 7.055], [-0.837, 5.862, 7.055], [-2.094, 9.564, 7.055], [1.675, 8.639, 7.055]]}}], "run_times": ["starting structure from the learned potential PET-MAD (134 atoms): 40 s on 16 vCPUs (Intel Xeon).", "r²SCAN+rVV10 relaxation in our DFT code (134 atoms): 1,904 s on 60 vCPUs (AMD EPYC).", "r²SCAN+rVV10 single point in our DFT code (134 atoms): 262 s on 60 vCPUs (AMD EPYC).", "r²SCAN+rVV10 single points on the whole and its two parts in our DFT code (134 atoms): 286 s on 60 vCPUs (AMD EPYC)."]}